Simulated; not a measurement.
{"formula": "Sb3SBr7", "space_group": "Cm", "property": "spin–orbit splittings at the band edges", "method": {"name": "r²SCAN with spin–orbit coupling", "program": "dft", "known_error": "In our tests on 11 semiconductors with no atom heavier than tellurium, r²SCAN's split-off energies were typically 5% under the measured ones (in Carrier and Wei, arXiv:cond-mat/0403409), while its gaps are usually too narrow, and its spin splittings have had only one test against measurement (Sakano et al., arXiv:1205.3005)."}, "notes": ["The bands, and so the gap, were made self-consistent with spin–orbit coupling, with no atom moved.", "Coordinates of k are in the reciprocal axes of the conventional cell.", "The remaining notes are on the crystal's structure and ground state.", "The gap of a halide in r²SCAN+rVV10 is typically 25 to 35% too narrow, by our tests."], "values": {"r²SCAN_gap_without_the_coupling_eV": 2.09, "r²SCAN_gap_with_the_coupling_eV": 1.98, "valence_top_at": "near k = (0.5, 0.37, −0.56)", "conduction_bottom_at": "near k = (1, 0, −0.48)", "valence_spin_splitting_meV": 27, "conduction_spin_splitting_meV": 11, "conduction_spin_splitting_coefficient_α_eV_Å": 0.34}, "structure": {"cell": {"a": 12.54, "b": 8.013, "c": 9.503, "beta": 131.22}, "sites": [["Sb", "2a", 0, 0, 0], ["Sb", "4b", 0.2572, 0.2432, 0.4759], ["S", "2a", 0.0639, 0, 0.315], ["Br", "2a", 0.4721, 0, 0.6537], ["Br", "2a", 0.5527, 0, 0.3198], ["Br", "2a", 0.9823, 0, 0.6449], ["Br", "4b", 0.2449, 0.2594, 0.1929], ["Br", "4b", 0.313, 0.2605, 0.8652]], "relaxed_in": "r²SCAN+rVV10", "starting_structure": "a calculated one from the Alexandria database"}, "ground_state": {"method": "r²SCAN+rVV10", "program": "dft", "energy_above_hull_meV_per_atom": 34, "magnetic_order": "none"}, "notes_on_the_results": {"notes": ["Without the coupling, neither edge is a threefold level that lies clear of the other bands, so no split-off energy is given.", "Spins at the valence edge: the band's two branches lie 27 meV apart. The edge lies 0.112 Å⁻¹ from the zone-boundary point k = (0.5, 0.5, −0.5), where time reversal makes them meet, and 17 meV higher than the band there. The mean of the two branches is higher at the edge too, and without the coupling the edge already lies 0.07 Å⁻¹ from that point. So it has been moved by something besides the splitting, and no linear coefficient describes it. Close to that point the band's branches part by 2αk, with α of 0.21 eV Å roughly along [0 1 0], 0.07 along [1 0 −3], and next to nothing at right angles to both, which doesn't count as the edge's.", "Spins at the conduction edge: the band's two branches lie 11 meV apart. The edge lies 0.018 Å⁻¹ from the zone-boundary point k = (1, 0, −0.5), where time reversal makes them meet, and 2.1 meV lower than the band there. Near that point they part by 2αk, with a linear coefficient α of 0.34 eV Å across [2 0 −1] and next to nothing along it. The spins circle round the point at right angles to k, in Rashba's pattern. Their component along any one axis makes up at most 54% of their squared length, with each direction of k weighted by its splitting squared. Rashba's pattern makes up 97% of the spins' squared length, with the same weights."]}, "run_times": {"this_property": ["r²SCAN single point, 2 runs (11 atoms): 12 s (3×3×3 k-mesh) and 37 s (108 k-points) on 4 vCPUs (Intel Xeon).", "r²SCAN single point with band energies, 2 runs (11 atoms, 3×3×3 k-mesh): 7 s (bands at 78 k-points) and 9 s (bands at 53 k-points) on 16 vCPUs (AMD EPYC).", "r²SCAN single point with band energies (11 atoms, 3×3×3 k-mesh, bands at 30 k-points): 33 s on 4 vCPUs (Intel Xeon).", "r²SCAN+SOC single point with band energies (11 atoms, 3×3×3 k-mesh, with a search for the band edges over many further k-points): 48 s on 16 vCPUs (Intel Xeon).", "Together these used 23 vCPU-minutes."]}}